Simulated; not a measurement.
{"formula": "Zr4SnC2S", "space_group": "P-6m2", "property": "orbital make-up of the electronic states", "method": {"name": "r²SCAN, with Löwdin's projections of the states", "program": "our DFT code", "known_error": "In our tests on 61 crystals, our DFT code and VASP agreed within 0.05 eV on a centre and 1 point on a share nine times in ten, but another choice of orbitals often changes a share by 10 to 60% of itself, and typically moves a centre by 0.1 eV, or by 0.3 for an early metal's d and 0.7 for a metal's p."}, "notes": ["Our DFT code projects the states on free atoms' orbitals, made orthogonal by Löwdin's method, and our own script averages over energy, so counts and shares are approximate.", "A shell's centre is the mean energy of the middle 80% of its filled states, over all its element's atoms, and its marks are the means around their 10% and 90% points. Its count includes its share of the bonds, so a formally empty shell has one too.", "Energies are from the Fermi level, and states are counted down to −17 eV. A shell may have gaps between its marks, so its centre is a mean and needn't be a level. Weight in a distant band can pull a mark far out, and the centre too.", "Densities of states are of both spins, and are converged to about 5%, except beside narrow peaks and in dips. Those at the Fermi level are averaged over about 0.1 eV, so beside a steep edge they take in its tail.", "The rest of the states lies in shells that aren't named, such as most elements' outer s, or in no orbital, as between the atoms. Most metals' empty p shells aren't projected on, so their neighbours' counts and shares take in part of that weight.", "These states are calculated without spin–orbit coupling, which would split Sn 5p."], "structure": {"cell": {"a": 3.397, "c": 13.447}, "sites": [["Zr", "2g", 0, 0, 0.3645], ["Zr", "2h", "1/3", "2/3", 0.1798], ["Sn", "1a", 0, 0, 0], ["C", "2i", "2/3", "1/3", 0.2716], ["S", "1d", "1/3", "2/3", 0.5]], "relaxed_in": "r²SCAN", "starting_structure": "a calculated one from the Open Quantum Materials Database"}, "values": {"filled_shells": {"Zr 4d": {"electrons_per_atom": 2.9, "centre_eV": -3.18, "lower_mark_eV": null, "upper_mark_eV": -0.7}, "Sn 5s": {"electrons_per_atom": 1.5, "centre_eV": -7.62, "lower_mark_eV": -9.7, "upper_mark_eV": -3.9}, "Sn 5p": {"electrons_per_atom": 2.8, "centre_eV": -2.94, "lower_mark_eV": -6.7, "upper_mark_eV": -1.4}, "C 2p": {"electrons_per_atom": 3.3, "centre_eV": -3.5, "lower_mark_eV": -4.7, "upper_mark_eV": -2.7}, "S 3p": {"electrons_per_atom": 4.6, "centre_eV": -5.22, "lower_mark_eV": -6.7, "upper_mark_eV": -3.2}}, "states_at_the_fermi_level_per_eV_per_atom": 0.38, "mean_states_per_eV_per_atom_in_ranges_from_the_fermi_level": {"−1.5 to 0 eV": 0.28, "−0.3 to 0 eV": 0.3, "0 to 0.3 eV": 0.3, "0 to 1.5 eV": 0.41}, "shares_at_the_fermi_level_percent": {"Zr 4d": 73, "Sn 5p": 13, "C 2p": 5, "Sn 5s": 2, "S 3p": 2, "the rest": 5}, "states_at_the_fermi_level_per_eV_per_atom_of_its_element": {"Zr 4d": 0.55, "Sn 5s": 0.052, "Sn 5p": 0.4, "C 2p": 0.077, "S 3p": 0.051}}, "ground_state": {"method": "r²SCAN", "program": "our DFT code", "energy_above_hull_meV_per_atom": 0, "magnetic_order": "none"}, "notes_on_the_results": {"notes": ["Part of Zr 4d lies far down, among the s bands, which pull its lower mark down to −8.5 eV, so that isn't given as a value.", "Within 1.5 eV of the Fermi level the density of states, per eV and atom and averaged over about 0.1 eV, is highest (0.56) at the upper end of that range. Within 1.5 eV of the Fermi level it is lowest (0.18) at −0.35 eV."]}, "run_times": {"this_property": ["Our DFT code, r²SCAN single point with density of states (8 atoms, 432 k-points, 2,420-point k-mesh for the density of states): 49 s on 4 vCPUs (AMD EPYC)."]}}